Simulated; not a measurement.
{"title": "Electromigration: the electrons' wind on dissolved Mg as it jumps into a vacancy of Al", "method": "Plane-wave PAW DFT, at 570 eV with a Fermi–Dirac smearing of 0.1 eV and no spin–orbit coupling, in a cell of 64 sites at the cold lattice. r²SCAN relaxed this named jump's ends, from shaken starts, and its path, by a nudged elastic band of five images, and searched its start and top for lower electronic states. Other routes through the crystal weren't searched here. On a spline through that band, and with no further relaxation, 9 images (half of them by symmetry) gave self-consistent Hamiltonians on 5×5×5 k-points, which the program projected on s, p and d orbitals on 2×2×2. The highest energy is that of a parabola through the top three. The wind is from our own script, and not from that program. It sets each Hamiltonian into the infinite crystal, solves for the scattered waves at the Fermi level (broadened by 0.06 eV) to all orders, fills them as a current would with one relaxation time for all, and sums their work on the atom and its yielding neighbours. Between images it interpolates the Hamiltonians by a cubic, and takes more points of that wherever the force peaks. PBEsol, RPBE and LAK take the same path, scaled to each one's own volume of the crystal, and start from the same spin state. This is a jump in the bulk, whereas atoms in a thin line mostly move along its boundaries and faces. LAK's energies aren't given.", "our tests": "From cells of 64 sites to ones of 108 or 125, r²SCAN's K changed by 1 to 11% for the own atoms of Al, Cu and Mo, by 9 µΩ·cm (over half of a value near zero) for Rh's, and by 40% for Ni in NiAl. From about 100 sites to twice as many, it changed by 7% for that jump and by 4% for one of Al in CuAl2. Twice as many images changed it by 2% or less for Mn in Cu and Nb in Al3Nb, by 3 and 12 µΩ·cm (17% and nearly all, of values near zero) for Ir in IrAl and Rh in RhSi, and by 6 to 48% for Co in Cu, Rh, Ir, W and Co2Si, whose electronic state seems to switch on the way. A band of 11 images changed it by at most 5% in five crooked jumps, and twice the broadening raised Mo's by 11%. On unrelaxed jumps in PBEsol, a rough second route through the program's own linear response gave the force at the top within about 15% in Cu and Al and 35% in Mo. The single relaxation time is untested, and matters most where electrons and holes nearly cancel.", "lab check": "This method missed its lab check. Against 14 firmly measured effective charges times resistivities, nearly all in noble or simple metals, the main method had the wrong sign in 1 (sodium, whose cold cell distorted), and erred by a factor of 1.7 on average, with a wrong sign counted as tenfold. Against 14 less certain ones it had the wrong sign in 4, and the factor was 3.3. In transition metals its sign was wrong in 3 of 4. Most measurements include the direct force, and laboratories differ severalfold. We found none for Ru, Mo, Rh, Ir, W or a compound.", "host": {"formula": "Al", "structure": "fcc", "space group": "Fm-3m (225)", "a, b and c in r²SCAN, Å": [3.995, 3.995, 3.995]}, "jump": {"sites": "from the Al site to another", "length, Å": 2.83, "in units of a, b and c": [0.0, 0.5, 0.5]}, "result": {"about": "K is the current's work over the whole jump, divided by the jump's length, the charge e and the current density. It's negative where the atom is pushed along the electrons' flow, towards the anode, and K over the metal's resistivity is the wind's part of this jump's effective charge Z*. The field's direct force isn't in it. An element's measured Z* combines all the jumps that carry it through the crystal, and a solute's also has the flow of vacancies around it.", "the wind's coefficient K, in µΩ·cm, for a current along the jump": {"r²SCAN": 4, "PBEsol": 4, "RPBE": 5, "LAK": 3}, "K with the Fermi level 0.05 eV lower and higher, in r²SCAN": [3, 4], "direction": "The direction is uncertain, as a value lies within 20 µΩ·cm of zero or changes sign with the Fermi level.", "the size of its mean force at 10 MA/cm², in r²SCAN, eV/µm": 0.004, "the highest energy over the start, with no current, eV": {"r²SCAN": 0.57, "PBEsol": 0.45, "RPBE": 0.43}, "rates": {"about": "The common logarithm of (kT/h) exp(−E/kT), per second, for this jump once the vacancy is there, with the highest energy as E. The prefactor is assumed, so it may be a power of ten or two off. In our tests, larger cells changed such barriers by up to 7%, or by up to about 2.5 powers of ten at 105 °C.", "105 °C": {"r²SCAN": 5.3, "PBEsol": 6.9, "RPBE": 7.2}, "400 °C": {"r²SCAN": 8.9, "PBEsol": 9.8, "RPBE": 9.9}}}, "along the path, in r²SCAN": {"the atom's progress along the jump at each image, Å": [0.13, 0.4, 0.72, 1.07, 1.41, 1.76, 2.11, 2.43, 2.7], "energy at each image, eV": [0.0, 0.08, 0.28, 0.49, 0.57, 0.49, 0.28, 0.08, 0.0], "K in each stretch between images, µΩ·cm": [11, 9, 3, -5, -5, 3, 9, 11], "its nearest atoms in r²SCAN, Å": {"at the start": ["3 Al at 2.81", "1 Al at 2.82", "2 Al at 2.85", "4 Al at 2.90", "1 Al at 2.96"], "at the top": ["4 Al at 2.66", "4 Al at 3.08"]}, "the whole defect's resistivity, µΩ·cm per at.%": {"by our script, with Ziman's formula, along the jump": {"at the start": 1.91, "at the middle image": 2.4}, "at the start, as a mean over directions": {"by that formula": 2.13, "by the program's own solver, in r²SCAN": 2.13}}}, "series": ["The electrons' wind on dissolved Mg in conductors for wiring", "The electrons' wind on atoms that jump 2.83 Å into a vacancy of Al"], "structures, in r²SCAN": {"crystal": {"primitive vectors, Å": [[0.0, 1.9977, 1.9977], [1.9977, 0.0, 1.9977], [1.9977, 1.9977, 0.0]], "atoms, Å": ["Al 0 0 0"], "supercell, in primitive vectors": [[4, 0, 0], [0, 4, 0], [0, 0, 4]]}, "the jump's two sites, Å": [[0.0, 0.0, 0.0], [0.0, 1.9977, 1.9977]], "the atom and its nearest at the start, from its first site": ["Mg 0 0.088 0.089", "Al 2.04 0.018 2.025", "Al 2.04 2.027 0.015", "Al -2.042 2.025 0.017", "Al -2.041 0.013 2.028", "Al -0.002 -2.004 2.019", "Al 0.001 2.019 -2.005", "Al 2.006 0.004 -1.999", "Al 2.007 -1.999 0.003", "Al -2.01 0.001 -1.999", "Al -2.012 -1.998 0.005", "Al 0 -2.005 -2.004", "Al -0.001 0.036 3.936", "Al 0.001 3.937 0.036", "Al -4.013 -0.007 -0.002", "Al 4.016 -0.003 -0.004", "Al -0.001 -3.99 0", "Al 0.001 0.001 -3.993"], "the atom and its nearest at the top, from its first site": ["Mg 0 0.999 0.999", "Al 2.201 2.057 -0.059", "Al 2.203 -0.056 2.054", "Al -2.201 -0.059 2.057", "Al -2.203 2.054 -0.057", "Al -0.002 -1.925 1.98", "Al 0 1.98 -1.925", "Al 0 0.017 3.923", "Al 0.002 3.923 0.018", "Al -1.96 1.986 3.933", "Al 1.96 0.012 -1.935", "Al 1.962 -1.937 0.011", "Al -1.962 3.934 1.987", "Al -1.969 -1.938 0.012", "Al -1.968 0.009 -1.937", "Al 1.969 3.936 1.986", "Al 1.968 1.989 3.935", "Al 0 3.969 3.966", "Al 0 -1.971 -1.968"]}, "run_times": ["r²SCAN relaxation of the perfect crystal (1 atoms): 3 s on 8 vCPUs (AMD EPYC).", "r²SCAN relaxations and nudged elastic band in the DFT code (63 atoms): 235 s on 16 vCPUs (AMD EPYC).", "r²SCAN single points along a jump, with their models in local orbitals, in the DFT code (63 atoms): 1,119 s on 16 vCPUs (Intel Xeon).", "PBEsol stresses of the perfect crystal, for its volume, in the DFT code (1 atoms): 5 s on 8 vCPUs (AMD EPYC).", "PBEsol single points along a jump, with their models in local orbitals, in the DFT code (63 atoms): 645 s on 16 vCPUs (Intel Xeon).", "RPBE stresses of the perfect crystal, for its volume, in the DFT code (1 atoms): 6 s on 8 vCPUs (AMD EPYC).", "RPBE single points along a jump, with their models in local orbitals, in the DFT code (63 atoms): 713 s on 16 vCPUs (Intel Xeon).", "LAK stresses of the perfect crystal, for its volume, in the DFT code (1 atoms): 6 s on 8 vCPUs (AMD EPYC).", "LAK single points along a jump, with their models in local orbitals, in the DFT code (63 atoms): 535 s on 16 vCPUs (Intel Xeon).", "r²SCAN residual resistivity in the DFT code (63 atoms): 39 s on 16 vCPUs (AMD EPYC)."]}